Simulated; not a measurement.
{"material": "amorphous SiO₂/largely crystalline HfO₂ with an oxide layer of 75% Ge and 25% Gd", "family": "dipole layers between amorphous silica and largely crystalline hafnia", "design": {"dopant": "Gd", "codopant": "Ge", "share": 75}, "added_cations_1e14_per_cm2": {"Gd": 1.81, "Ge": 5.44}, "method": "Learned potentials made this structure. NEP89 quenched the two films, and PET-MAD relaxed them, and then, with every mass set to 25 u, melted the middle of the stack at 5000 K, held it at 3200 K for 4.5 ps, cooled it to 1400 K in 9 ps and then to 100 K, and relaxed it. r²SCAN in VASP at 420 eV (PAW, Γ point, dipole correction) then relaxed it for up to 12 steps, towards 0.12 eV/Å. Atoms tagged 0 stayed where the potentials put them, and those tagged 2 moved as one body. A threshold shift is the vacuum step of a blank, which is the same stack with a layer of HfO₂, less this stack's. The learned potential is poor for open 4f shells, so it melted Y in place of Gd, and only the DFT relaxation tells the two apart. There Gd is trivalent, with its 4f electrons held in the core, so their levels are left out of the gap. Our DFT code has no PAW file of Eu, Gd or Yb with 4f in the core, so VASP calculated these cells. The undoped ones are our DFT code's.", "check_against_measurements": "This method missed its check: for six elements, differences between mean shifts were 0.32 V off, where 0.25 was allowed and predicting no change gives 0.44. That supports a large change's direction, and not its size. The other quantities are unchecked. Measured with Gd alone, in other stacks: about −0.35 V from a cap of unknown dose, though +0.11 V without the gate's silicon overlayer (Caraveo-Frescas et al., Applied Physics Letters, 2012). No measured shift was compared for Ge.", "limits": "There is no silicon channel, gate metal or fixed charge, and the layer was put at the interface by hand. The potentials have no explicit long-range electrostatics. PET-MAD's energies favour large dipoles more than r²SCAN's do, so it probably exaggerates differences between layers. The slab's free faces can set its gap. The melt's height is fixed by an assumed volume for each oxide, which the added thickness mostly repeats.", "note": "This is one small glass. Its step scatters from glass to glass by 0.6 to 1.2 V, depending on the layer, so only the mean of many is a prediction. A state's shares are of its weight inside VASP's PAW spheres, and another division would give other shares.", "zero_of_the_shifts": "The blank only adds HfO₂ to HfO₂, which should shift nothing, yet its vacuum step lies 0.26 ± 0.05 V from that of the stack with no layer, for an unknown cause. So the zero of these shifts is unsure by about that much, and those from the blank were mostly more negative than the measured ones. This layer's mean shift is negative from the blank and positive from the stack with no layer, so the calculation doesn't show which way it moves a threshold.", "threshold_shift_of_all_cells_V": {"mean": -0.176, "standard_error": 0.08, "cells": 125, "mean_from_the_stack_with_no_layer": 0.092}, "r2SCAN": {"vacuum_step_hafnia_less_silica_eV": -0.769, "slab_gap_eV": 3.012, "highest_filled_state_shares": {"Si": 0.0, "O": 0.94, "Hf": 0.06, "Gd": 0.0, "Ge": 0.0}, "lowest_empty_state_shares": {"Si": 0.01, "O": 0.42, "Hf": 0.29, "Gd": 0.03, "Ge": 0.25}, "threshold_shift_V": -0.082, "largest_force_left_eV_per_angstrom": 0.108, "dopants": {"Gd": {"effective_coordination_number": 5.0, "oxygen_bond_angstrom": 2.273, "share_of_its_oxygens_on_Si": 0.33, "share_of_its_oxygens_on_Hf": 0.67}, "Ge": {"effective_coordination_number": 4.02, "oxygen_bond_angstrom": 1.767, "share_of_its_oxygens_on_Si": 0.23, "share_of_its_oxygens_on_Hf": 0.73}}, "Si_O_Si_bridges": 44, "oxygens_on_one_Si": 8, "O_O_bonds": 0}, "structure_from_the_learned_potentials": {"cell_angstrom": [10.5, 10.5, 29.0], "elements": "Si O Si O O O O O O Si O O O O Si Si O Si O Si O O O O Si O Si Si O O Si O O Si Si Si O O O Si O Si O O O Si Si Si Si O O O O O O O O O O O Si Si O O Si O O Si O O O O O O O Hf Hf O O Hf O O O Hf O O Hf O Hf O O Hf O Hf O O Hf Hf O O Hf O O Hf O O O O Hf Hf Hf O O O O O Hf O Hf O O O O O O O O Hf Hf O O O Hf Hf Hf O O O O O O Hf Hf O O O O Gd O Gd Ge Ge O O O O Ge O O O Ge O Ge O O O Ge", "tags": "00010100001101010001111001111001111101100101001000011001000111011110001111212111112121212121211111221211212122221112212222211211122122121222122211111111111111111111111", "positions_angstrom": [[9.522, 5.212, 6.356], [1.116, 10.161, 7.567], [8.882, 2.516, 6.35], [2.405, 9.193, 11.482], [2.77, 6.05, 5.524], [8.292, 3.122, 12.324], [8.828, 3.955, 5.573], [6.67, 3.954, 8.922], [2.35, 8.626, 5.642], [1.227, 9.735, 5.977], [0.157, 7.902, 12.413], [9.532, 5.451, 12.378], [7.623, 1.512, 6.082], [4.359, 8.399, 9.915], [9.323, 7.994, 6.296], [3.366, 4.457, 9.093], [2.025, 3.406, 5.262], [4.542, 7.228, 8.807], [2.175, 1.933, 7.312], [3.523, 9.706, 10.411], [2.759, 1.182, 17.912], [0.978, 1.776, 9.64], [2.734, 2.25, 11.719], [5.944, 7.46, 7.988], [6.15, 8.318, 6.608], [4.677, 0.008, 11.286], [9.336, 7.016, 12.058], [10.09, 7.941, 9.428], [2.922, 0.145, 9.264], [8.635, 5.38, 7.724], [1.447, 2.0, 5.855], [7.142, 9.568, 10.551], [6.037, 2.311, 10.845], [6.17, 10.018, 11.767], [9.422, 4.047, 11.6], [1.584, 2.832, 10.783], [1.71, 0.561, 5.134], [4.218, 3.119, 9.27], [5.841, 9.004, 12.972], [3.375, 7.465, 6.092], [9.518, 6.581, 5.514], [8.206, 1.536, 12.023], [7.717, 8.217, 6.188], [4.253, 5.784, 9.478], [3.365, 7.484, 7.718], [2.111, 4.739, 6.238], [1.56, 7.819, 11.599], [8.258, 4.146, 8.699], [6.875, 0.624, 7.249], [3.033, 4.495, 7.533], [9.944, 7.774, 7.802], [6.821, 0.794, 12.574], [0.305, 3.25, 11.681], [5.924, 9.937, 6.701], [8.842, 2.826, 7.947], [9.759, 9.498, 9.776], [4.935, 7.755, 5.637], [0.576, 4.932, 6.736], [10.242, 9.147, 5.608], [1.072, 7.51, 10.035], [8.369, 10.31, 9.695], [5.759, 2.691, 9.347], [5.98, 1.523, 8.241], [9.032, 7.178, 10.457], [5.822, 8.796, 14.572], [9.02, 4.348, 10.084], [2.727, 9.226, 17.359], [1.67, 0.915, 8.464], [10.326, 1.927, 5.978], [8.086, 10.448, 8.094], [2.058, 4.224, 10.018], [2.452, 6.763, 12.525], [10.139, 0.55, 17.994], [8.394, 8.646, 18.913], [1.413, 4.694, 23.861], [1.358, 10.356, 18.629], [8.418, 6.139, 22.331], [10.14, 5.987, 18.244], [7.67, 0.551, 17.522], [10.1, 7.594, 19.667], [0.526, 2.062, 14.706], [1.582, 1.098, 20.162], [6.661, 2.303, 21.855], [8.52, 5.197, 17.061], [1.406, 2.25, 23.799], [9.362, 0.774, 12.878], [3.161, 3.546, 23.438], [7.676, 5.363, 15.143], [6.663, 3.553, 23.442], [8.516, 6.398, 20.27], [4.916, 9.944, 23.858], [3.569, 4.521, 17.307], [10.16, 7.546, 21.84], [6.748, 7.121, 19.604], [8.032, 0.979, 20.076], [4.891, 1.53, 15.064], [8.887, 9.374, 16.927], [5.554, 5.117, 14.676], [6.666, 10.273, 22.045], [8.418, 9.951, 23.856], [6.526, 2.087, 16.34], [3.166, 5.017, 22.046], [9.923, 3.546, 19.432], [3.872, 0.391, 16.336], [10.162, 10.272, 22.034], [10.151, 4.019, 16.531], [3.16, 2.296, 21.85], [9.856, 10.175, 15.432], [4.916, 0.887, 22.336], [10.166, 8.8, 23.424], [1.413, 0.884, 22.323], [10.154, 2.3, 21.844], [5.343, 0.753, 17.515], [2.473, 3.402, 16.16], [7.747, 3.268, 17.592], [8.414, 2.258, 23.807], [4.916, 6.135, 22.334], [4.485, 3.422, 18.62], [3.167, 8.798, 23.428], [6.676, 7.551, 21.849], [3.169, 7.544, 21.845], [3.168, 10.269, 22.037], [4.91, 4.696, 23.866], [1.202, 6.14, 20.177], [4.958, 6.328, 20.153], [1.415, 7.503, 23.793], [4.831, 0.981, 20.137], [8.961, 2.009, 18.688], [6.371, 0.082, 19.219], [8.425, 7.507, 23.806], [6.665, 5.023, 22.052], [8.907, 7.315, 16.207], [8.414, 0.891, 22.329], [1.415, 6.13, 22.327], [3.266, 2.259, 19.669], [4.908, 2.253, 23.812], [6.988, 6.098, 17.95], [4.921, 7.504, 23.804], [8.415, 4.701, 23.863], [10.164, 5.017, 22.042], [2.711, 6.525, 17.72], [6.671, 8.801, 23.434], [10.161, 3.547, 23.434], [1.416, 9.944, 23.848], [1.109, 4.87, 14.204], [3.657, 5.746, 15.109], [1.542, 7.529, 15.167], [3.402, 7.732, 19.666], [4.508, 9.285, 15.311], [4.7, 2.187, 12.501], [1.78, 7.788, 16.858], [0.599, 4.775, 19.184], [6.005, 7.151, 14.65], [7.263, 9.076, 15.335], [8.019, 1.889, 15.094], [5.536, 8.784, 19.236], [9.537, 1.138, 14.567], [8.227, 7.522, 13.129], [5.271, 4.132, 13.131], [2.104, 3.965, 18.825], [0.897, 3.604, 15.416], [1.357, 8.78, 19.875], [7.872, 7.175, 14.803], [0.285, 8.493, 17.61], [5.391, 3.923, 16.243], [8.534, 1.221, 10.464], [2.222, 6.203, 14.182]]}, "structure_after_r2SCAN": {"cell_angstrom": [10.5, 10.5, 29.0], "elements": "Si O Si O O O O O O Si O O O O Si Si O Si O Si O O O O Si O Si Si O O Si O O Si Si Si O O O Si O Si O O O Si Si Si Si O O O O O O O O O O O Si Si O O Si O O Si O O O O O O O Hf Hf O O Hf O O O Hf O O Hf O Hf O O Hf O Hf O O Hf Hf O O Hf O O Hf O O O O Hf Hf Hf O O O O O Hf O Hf O O O O O O O O Hf Hf O O O Hf Hf Hf O O O O O O Hf Hf O O O O Gd O Gd Ge Ge O O O O Ge O O O Ge O Ge O O O Ge", "tags": "00010100001101010001111001111001111101100101001000011001000111011110001111212111112121212121211111221211212122221112212222211211122122121222122211111111111111111111111", "positions_angstrom": [[9.522, 5.212, 6.356], [1.116, 10.161, 7.567], [8.882, 2.516, 6.35], [2.411, 9.218, 11.475], [2.77, 6.05, 5.524], [8.257, 3.133, 12.303], [8.828, 3.955, 5.573], [6.67, 3.954, 8.922], [2.35, 8.626, 5.642], [1.227, 9.735, 5.977], [0.207, 7.856, 12.363], [9.517, 5.453, 12.367], [7.623, 1.512, 6.082], [4.346, 8.396, 9.908], [9.323, 7.994, 6.296], [3.368, 4.448, 9.095], [2.025, 3.406, 5.262], [4.542, 7.228, 8.807], [2.175, 1.933, 7.312], [3.523, 9.715, 10.394], [2.727, 1.137, 17.692], [0.959, 1.77, 9.623], [2.692, 2.212, 11.699], [5.944, 7.46, 7.988], [6.15, 8.318, 6.608], [4.697, 0.017, 11.218], [9.363, 7.012, 12.003], [10.125, 7.958, 9.405], [2.924, 0.15, 9.247], [8.635, 5.38, 7.724], [1.447, 2.0, 5.855], [7.162, 9.549, 10.507], [6.114, 2.287, 10.844], [6.172, 9.988, 11.708], [9.403, 4.047, 11.596], [1.554, 2.821, 10.769], [1.71, 0.561, 5.134], [4.236, 3.121, 9.307], [5.813, 8.94, 12.865], [3.375, 7.465, 6.092], [9.518, 6.581, 5.514], [8.126, 1.563, 11.932], [7.717, 8.217, 6.188], [4.252, 5.782, 9.471], [3.365, 7.484, 7.718], [2.111, 4.739, 6.238], [1.602, 7.819, 11.539], [8.258, 4.146, 8.699], [6.875, 0.624, 7.249], [3.033, 4.495, 7.533], [9.944, 7.774, 7.802], [6.816, 0.741, 12.545], [0.278, 3.244, 11.661], [5.924, 9.937, 6.701], [8.842, 2.826, 7.947], [9.786, 9.51, 9.778], [4.935, 7.755, 5.637], [0.576, 4.932, 6.736], [10.242, 9.147, 5.608], [1.122, 7.544, 9.972], [8.39, 10.309, 9.679], [5.778, 2.683, 9.355], [5.98, 1.523, 8.241], [9.08, 7.162, 10.403], [5.795, 8.758, 14.471], [9.019, 4.355, 10.077], [2.698, 9.193, 17.144], [1.67, 0.915, 8.464], [10.326, 1.927, 5.978], [8.086, 10.448, 8.094], [2.053, 4.207, 10.008], [2.531, 6.734, 12.368], [10.1, 0.51, 17.755], [8.38, 8.607, 18.681], [1.361, 4.653, 23.583], [1.312, 10.325, 18.39], [8.366, 6.098, 22.052], [10.114, 5.963, 17.999], [7.644, 0.523, 17.333], [10.058, 7.566, 19.429], [0.549, 1.956, 14.58], [1.532, 1.07, 19.905], [6.61, 2.262, 21.577], [8.528, 5.128, 16.855], [1.355, 2.21, 23.52], [9.34, 0.78, 12.706], [3.11, 3.505, 23.159], [7.693, 5.313, 14.936], [6.611, 3.512, 23.163], [8.477, 6.358, 20.006], [4.864, 9.904, 23.579], [3.582, 4.477, 17.078], [10.108, 7.505, 21.562], [6.714, 7.065, 19.34], [8.009, 0.922, 19.855], [4.885, 1.491, 14.872], [8.854, 9.339, 16.732], [5.594, 5.082, 14.516], [6.614, 10.232, 21.766], [8.367, 9.91, 23.577], [6.523, 2.026, 16.163], [3.114, 4.976, 21.767], [9.932, 3.503, 19.099], [3.837, 0.379, 16.144], [10.111, 10.231, 21.756], [10.175, 4.087, 16.2], [3.109, 2.255, 21.571], [9.848, 10.079, 15.223], [4.864, 0.847, 22.057], [10.114, 8.759, 23.145], [1.362, 0.844, 22.044], [10.103, 2.259, 21.565], [5.32, 0.701, 17.304], [2.515, 3.32, 15.943], [7.765, 3.212, 17.36], [8.362, 2.217, 23.529], [4.864, 6.094, 22.056], [4.467, 3.338, 18.369], [3.116, 8.757, 23.149], [6.624, 7.51, 21.57], [3.118, 7.504, 21.567], [3.116, 10.228, 21.759], [4.858, 4.656, 23.587], [1.166, 6.121, 19.924], [4.93, 6.283, 19.877], [1.364, 7.462, 23.515], [4.769, 0.924, 19.886], [8.935, 1.948, 18.481], [6.336, 0.05, 19.018], [8.374, 7.466, 23.528], [6.613, 4.983, 21.774], [8.896, 7.286, 16.041], [8.362, 0.851, 22.051], [1.363, 6.09, 22.048], [3.223, 2.221, 19.419], [4.857, 2.212, 23.533], [6.974, 6.048, 17.689], [4.869, 7.463, 23.526], [8.364, 4.66, 23.584], [10.113, 4.977, 21.763], [2.676, 6.471, 17.488], [6.619, 8.76, 23.155], [10.11, 3.506, 23.155], [1.365, 9.904, 23.57], [1.268, 4.73, 13.907], [3.707, 5.698, 14.994], [1.531, 7.427, 14.955], [3.386, 7.757, 19.394], [4.46, 9.248, 15.166], [4.673, 2.165, 12.493], [1.747, 7.747, 16.639], [0.594, 4.761, 18.918], [5.996, 7.117, 14.549], [7.224, 9.068, 15.228], [8.026, 1.834, 14.938], [5.542, 8.746, 18.988], [9.539, 1.066, 14.401], [8.226, 7.566, 13.01], [5.249, 4.174, 12.948], [2.103, 3.944, 18.574], [0.945, 3.541, 15.176], [1.285, 8.772, 19.646], [7.858, 7.134, 14.659], [0.261, 8.466, 17.378], [5.415, 3.859, 16.034], [8.497, 1.251, 10.38], [2.296, 6.126, 14.008]]}, "run_times": ["melt and quench of 2 cells with the learned potential PET-MAD, 64 runs (167 atoms): 2,115 to 6,260 s each on 4 vCPUs (AMD EPYC, Intel Xeon).", "r²SCAN relaxation in VASP, 127 runs (167 atoms): 898 to 16,058 s each on 16 vCPUs (AMD EPYC, Intel Xeon).", "HSE06 single point in VASP, 4 runs (167 atoms): 1,691 to 2,529 s each on 16 vCPUs (AMD EPYC).", "r²SCAN relaxation in VASP, with no result as it passed its time limit: 24,004 s on 16 vCPUs (AMD EPYC)."]}